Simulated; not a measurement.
{"title": "H₂O breaking the Ge–Ge back bond of (*Ge)₂(*GeH)Ge(OH), with NH₃ as the proton's relay, on Ge(100)-(2×1), with one H on each dimer atom", "sort": "cleavage of a back bond", "process": "chemical etching, by neutral molecules or atoms in a vacuum, with no ions, light or solvent", "equation": "(*Ge)₂(*GeH)Ge(OH) + H₂O(g) + NH₃(g) → (*Ge)(*GeH)Ge(OH)₂ + *GeH + NH₃(g)", "notation": "A star marks an atom that is bound to the rest of the solid, a dot a dangling bond, and (g) one molecule or atom in the gas.", "surface": "Ge(100)-(2×1), with one H on each dimer atom. On the reacting Ge atom, OH took the place of H.", "molecules": ["H₂O, water", "NH₃, ammonia"], "series": [{"series": "A molecule breaks one of a surface atom's bonds (the etchant: H₂O; the surface: Ge(100)-(2×1), with one H on each dimer atom; the site: 1; the bond: to *Ge (a back bond); the atom's end groups: (OH); the atom's bonds to the solid: 3)", "what_changes": "the proton's relay", "here": "NH₃"}, {"series": "A molecule breaks one of a surface atom's bonds (the etchant: H₂O; the proton's relay: NH₃; the surface: Ge(100)-(2×1), with one H on each dimer atom; the site: 1; the atom's end groups: (OH); the atom's bonds to the solid: 3; the kind of bond: one to the solid)", "what_changes": "the bond", "here": "to *Ge (a back bond)"}, {"series": "A molecule breaks one of a surface atom's bonds (the etchant: H₂O; the proton's relay: NH₃; the atom's end groups: (OH); the atom's bonds to the solid: 3; the kind of bond: one to the solid)", "what_changes": "the surface and its site, and where an atom has unlike bonds the one that breaks", "here": "Ge(100)-(2×1), with one H on each dimer atom; site 1; (*Ge)₂(*GeH)Ge(OH); bond to *Ge (a back bond)"}, {"series": "A molecule breaks one of a surface atom's bonds (the etchant: H₂O; the proton's relay: NH₃; the surface: Ge(100)-(2×1), with one H on each dimer atom; the site: 1; the atom's end groups at first: (OH); the kind of bond: one to the solid; the earlier steps' gas: H₂O)", "what_changes": "the number of earlier steps on that atom, and where an atom has unlike bonds the one that breaks", "here": "0, (*Ge)₂(*GeH)Ge(OH), bond to *Ge (a back bond)"}], "method": {"slab": "The slab was cut from the bulk crystal, with 7 atomic layers and an H-capped back. The lowest 2 layers and their H are held. For this record DFT relaxed all but the 32 held atoms of the slab's 81 (Ge₅₆H₂₄O), in a periodic cell of 11.31 by 11.31 Å at 90° (1.28 nm²) that is 27.5 Å high. The cell's sides and the held atoms' places were set beforehand, with our DFT code, another plane-wave PAW code.", "dft": "Plane-wave PAW DFT in VASP 6.6.1, with a cutoff of 500 eV, a 2×2 mesh of k-points shifted from Γ by 0.5 and 0.5 of a step, Gaussian smearing of 0.01 eV and a dipole correction. Each gas is one molecule in a box, at the same cutoff. The PAW datasets are VASP's Ge_GW, Ge_d, H_GW, N_GW_new and O_GW_new, whose projectors are applied in real space on slabs. Of an element's two, the one with the d shell as valence is for its atoms in the bonds that the search named, those that leave, those bound to N, O or F before the step, and a gas's. Structures were converged on r²SCAN+rVV10's own forces, to 0.045 eV/Å unless a doubt says otherwise, by our optimiser, in which a learned potential only chooses the next point. Each energy is then a single point from a fresh start, with its total moment held at a whole number. Where a closed shell on a slab had orbitals that polarise easily, or a narrow gap, a start with opposed moments was tried too, and a triplet if that won, if the gap was narrow or, in r²SCAN+rVV10, if one atom had filled and empty levels close together. A molecule with a small gap was tried at other total moments. Other methods began from r²SCAN+rVV10's moments, and on a slab kept an open shell's total. The lowest state is given, and that search can miss a lower one. The values in HSE06-D3(BJ), rev-vdW-DF2 and RPBE are such single points on r²SCAN+rVV10's structures, and not those methods' own minima or saddles. RPBE has no dispersion term, so can put a state that dispersion binds, as it does a large adsorbed molecule, far too high. Short launches in RPBE start each run, seed its spins, and print the charges of r²SCAN+rVV10's orbitals, which they then hold still. Their energies and forces, of which VASP can warn, aren't used. HSE06's exact exchange is on VASP's coarser grid (PRECFOCK = Fast), which by an estimate puts about 1% of such cases off by 0.02 to 0.05 eV, or over 10% of a small value.", "search": "Paths were searched with the potential PET-MAD (PET-MAD-S 1.6, learned from r²SCAN without spin), with D3(BJ) added. From 2 choices of reacting atoms it relaxed 173 poses with the bonds half made, tried to climb from 23 of them to saddles, and drove the bonds from 16 other starts, and found 19 paths, repeats included. 5 of the lowest paths were then tried in DFT. The record gives one that runs downhill from the gas if there is one, and otherwise the lowest, preferring those without side reactions. Each saddle has a negative curvature in DFT, and was followed down on both sides. A lower path, or another reaction altogether, may exist. Any barrier between the gas and the path's start wasn't searched for in DFT. Beside those counts, a second search from 35 new starts, with another learned potential, offered DFT two further paths. The path that is given came from it. The lowest product was also sought by a second search, from new starts. Adsorbed forms were then sought again, by 236 relaxations on PET-MAD, this time also keeping those in which a proton passes to a base. DFT relaxed none of the new forms.", "clusters": "A value “on a cluster” is the slab's in HSE06-D3(BJ), plus the named method's less HSE06-D3(BJ)'s on H21Ge9NO2, which is cut from each structure around the reacting atoms, with H on its 12 cut bonds. A gas is its own cluster. Those runs are PySCF's, all-electron and scalar-relativistic (X2C), with density fitting and no counterpoise correction. The functionals are in x2c-TZVPPall with added diffuse functions, and the VV10 and rVV10 terms are evaluated on densities that were converged without them. Whatever the cluster leaves out, such as most of a molecule's binding by dispersion, stays the hybrid's. As a test of the cut, the change from r²SCAN+rVV10 to HSE06-D3(BJ) in the barrier differs by 0.02 eV between cluster and slab, or 1% of that value. In six steps of deposition, ωB97M-V's values on a cluster lay a mean 0.07 eV (6%) from its values on the whole slab in our DFT code, mostly binding more, and 0.19 eV (25%) for one adsorption.", "zero_point_terms": "They are harmonic, from the vibrations of 18 atoms at and around the reacting bonds, with all the others held. DFT's are from central differences of 0.03 Å, which soften the turning of an X–H, so that a free H₂'s or HF's reads up to about 200i cm⁻¹. "}, "known_errors": ["Where 17 saddles from the same search were set against experiments, mostly for small molecules on silicon and metals, r²SCAN+rVV10's energy from the gas was off by 0.38 eV on average (70% of their mean size), and too low in 16. Against seven measured activation energies of eliminations from silanes, halodisilanes and germanes in the gas, r²SCAN+rVV10 with zero-point terms was off by 0.18 eV on average (8%), and missed our mark on the changes between like reactions (0.28 eV off, or about 100% of their mean size). On those molecules ωB97M-V (7%) and CCSD(T) (5%) met our marks. The highest step of one atom's removal didn't predict the measured activation energies of eight whole etches of Si and SiO₂, and missed our mark. Three of those, all by halogens or their atoms, had a stage for which no path to a stable product was found, and the other five were off by 0.8 eV on average (about 80%). These checks, and any counts of repeated searches, are from calculations in our DFT code, another code. The quickest 26 of 28 steps that were searched afresh in both codes had the same sort of outcome, though in one a search found only a part of the path. Their r²SCAN+rVV10 barriers and other energies differed by a mean 0.018 eV (under 2%), and by at most 0.05 eV but for two reaction energies (0.13 and 0.28 eV), whose searches probably found different products. The other 2 weren't compared.", "In a random 44 steps with a whole barrier, a harder search from another seed moved that by a mean 0.04 eV (3%), and lowered no highest saddle by over 0.05 eV, but in two it found only a barrier 0.3 or 0.5 eV (5 or 48%) higher. Of eight with a partial or stray path, it lowered one by 1.05 eV (75% of those barriers' mean). Of 11 with no barrier, it gave a saddle in one. ", "Energies are electronic ones, extrapolated to no smearing, with no zero-point, thermal or entropy terms and no spin–orbit coupling. They hold for this slab and coverage, and the slab's size wasn't varied for this case.", "A lower adsorbed form may still lie nearby. "], "doubts": ["Some of these results are doubtful; see the notes after them."], "reacting_bonds": {"mechanism_searched": "The reacting Ge atom gains OH, and the Ge atom from which it parts gains H. The proton goes by way of NH₃, which takes it and gives up one of its own.", "site_and_mechanism": "by a relay", "bonds_to_form": ["Ge49–O82", "N85–H83", "Ge41–H86"], "bonds_to_break": ["O82–H83", "N85–H86", "Ge49–Ge41"]}, "outcome": "One saddle was found on the path.", "values": [{"quantity": "barrier", "definition": "The energy of the saddle less that of the adsorbed complex. The path itself starts 0.12 eV above the latter, and no barrier between those two was calculated.", "eV": {"r²SCAN+rVV10": 1.77, "HSE06-D3(BJ)": 1.97, "rev-vdW-DF2": 1.72, "RPBE": 1.98, "ωB97M-V on a cluster": 1.99}, "agreement": "The slab's 3 methods with dispersion span 0.25 eV, or 14% of r²SCAN+rVV10's value.", "zero_point_term_to_add_eV": {"r²SCAN+rVV10": -0.13}}, {"quantity": "saddle's energy from the gas", "definition": "The energy of the saddle less that of the reactants apart. It's negative where the saddle lies below the gas's level.", "eV": {"r²SCAN+rVV10": 0.68, "HSE06-D3(BJ)": 0.94, "rev-vdW-DF2": 0.7, "RPBE": 1.7, "ωB97M-V on a cluster": 1.02}, "agreement": "The slab's 3 methods with dispersion agree on the sign, and span 0.26 eV, or 38% of r²SCAN+rVV10's value. RPBE, without dispersion, has the same sign as r²SCAN+rVV10.", "zero_point_term_to_add_eV": {"r²SCAN+rVV10": 0.03}}, {"quantity": "reverse barrier", "definition": "The energy of the saddle less that of the path's end.", "eV": {"r²SCAN+rVV10": 0.73, "HSE06-D3(BJ)": 0.79, "rev-vdW-DF2": 0.64, "RPBE": 0.8, "ωB97M-V on a cluster": 0.99}, "agreement": "The slab's 3 methods with dispersion span 0.15 eV, or 21% of r²SCAN+rVV10's value.", "zero_point_term_to_add_eV": {"r²SCAN+rVV10": -0.01}}, {"quantity": "adsorption energy", "definition": "The energy of the adsorbed complex less that of the reactants apart. It's negative where the gas binds, before it reacts. Only places near the reacting sites were searched.", "eV": {"r²SCAN+rVV10": -1.09, "HSE06-D3(BJ)": -1.04, "rev-vdW-DF2": -1.02, "RPBE": -0.27, "ωB97M-V on a cluster": -0.98}, "agreement": "The slab's 3 methods with dispersion agree on the sign, and span 0.07 eV, or 6% of r²SCAN+rVV10's value. RPBE, without dispersion, has the same sign as r²SCAN+rVV10.", "zero_point_term_to_add_eV": {"r²SCAN+rVV10": 0.16}}, {"quantity": "reaction energy", "definition": "The energy of the products apart less that of the reactants apart. It's negative where the step releases energy. The surface after was relaxed from this path's end, and may not be in its lowest form.", "eV": {"r²SCAN+rVV10": 0.36, "HSE06-D3(BJ)": 0.54, "rev-vdW-DF2": 0.43, "RPBE": 0.85, "ωB97M-V on a cluster": 0.45}, "agreement": "The slab's 3 methods with dispersion agree on the sign, and span 0.18 eV, or 50% of r²SCAN+rVV10's value. RPBE, without dispersion, has the same sign as r²SCAN+rVV10.", "zero_point_term_to_add_eV": {"r²SCAN+rVV10": -0.01}}, {"quantity": "reaction energy before anything leaves", "definition": "The energy of the path's end less that of the reactants apart.", "eV": {"r²SCAN+rVV10": -0.05, "HSE06-D3(BJ)": 0.15, "rev-vdW-DF2": 0.06, "RPBE": 0.91, "ωB97M-V on a cluster": 0.03}, "agreement": "The slab's 3 methods with dispersion disagree on the sign, and span 0.20 eV. RPBE, without dispersion, has the opposite sign to r²SCAN+rVV10. ωB97M-V on a cluster has the opposite sign to r²SCAN+rVV10.", "zero_point_term_to_add_eV": {"r²SCAN+rVV10": 0.04}}, {"quantity": "desorption energy of what leaves", "definition": "The energy of the products apart less that of the path's end. It includes the surface's relaxation afterwards, and no barrier to it was searched for.", "eV": {"r²SCAN+rVV10": 0.41, "HSE06-D3(BJ)": 0.39, "rev-vdW-DF2": 0.37, "RPBE": -0.06, "ωB97M-V on a cluster": 0.42}, "agreement": "The slab's 3 methods with dispersion agree on the sign, and span 0.04 eV, or 10% of r²SCAN+rVV10's value. RPBE, without dispersion, has the opposite sign to r²SCAN+rVV10.", "zero_point_term_to_add_eV": {"r²SCAN+rVV10": -0.06}}], "rate_constants": {"about": "log₁₀ of rates in s⁻¹ over one saddle at one site, by harmonic transition-state theory. Each takes its method's energies, and r²SCAN+rVV10's quantum vibrations of the atoms that the zero-point terms cover, with those under 50 cm⁻¹ raised to that. The spread is that of the methods with dispersion. It isn't the whole error, since tunnelling, other paths, anharmonic motion and the other atoms' entropy are left out. None is given where a barrier is too low for the theory, or from a molecule that the method binds by under 3kT. They haven't been checked against measurements, and aren't rates of growth or etching.", "tables": [{"of": "From the adsorbed complex over the saddle. The molecule can desorb instead, so this doesn't rank gases by how readily they react.", "rates": [{"celsius": 25, "log10_per_second": {"r²SCAN+rVV10": -16.6, "HSE06-D3(BJ)": -20.0, "rev-vdW-DF2": -15.8, "RPBE": -20.1, "ωB97M-V on a cluster": -20.4}, "spread_in_decades": 4.6}, {"celsius": 250, "log10_per_second": {"r²SCAN+rVV10": -4.8, "HSE06-D3(BJ)": -6.8, "rev-vdW-DF2": -4.4, "RPBE": null, "ωB97M-V on a cluster": -7.0}, "spread_in_decades": 2.6}, {"celsius": 600, "log10_per_second": {"r²SCAN+rVV10": 1.5, "HSE06-D3(BJ)": 0.3, "rev-vdW-DF2": 1.8, "RPBE": null, "ωB97M-V on a cluster": 0.2}, "spread_in_decades": 1.6}]}, {"of": "Backwards from the path's end over the saddle. The molecule can desorb instead, so this doesn't rank gases by how readily they react.", "rates": [{"celsius": 25, "log10_per_second": {"r²SCAN+rVV10": -0.3, "HSE06-D3(BJ)": -1.3, "rev-vdW-DF2": 1.2, "RPBE": null, "ωB97M-V on a cluster": -4.7}, "spread_in_decades": 5.9}, {"celsius": 250, "log10_per_second": {"r²SCAN+rVV10": 4.7, "HSE06-D3(BJ)": 4.2, "rev-vdW-DF2": 5.6, "RPBE": null, "ωB97M-V on a cluster": 2.2}, "spread_in_decades": 3.4}, {"celsius": 600, "log10_per_second": {"r²SCAN+rVV10": 7.4, "HSE06-D3(BJ)": 7.1, "rev-vdW-DF2": 7.9, "RPBE": null, "ωB97M-V on a cluster": 5.9}, "spread_in_decades": 2.0}]}]}, "notes": ["A separate search over sites and conformers found no product of this equation alone that lies more than 0.05 eV below this path's."], "states": {"about": "All of these are r²SCAN+rVV10's, unless a key names another method. An atom's number is its place in the cell, and a bonded neighbour is any atom within about 1.3 times the sum of the covalent radii, which at a saddle can be a mere contact. Energies count from the surface before the step, with any arriving gas far away. An imaginary wavenumber is from DFT's curvature along a direction that the optimiser's model gave, so its size is roughly a lower limit. Stiff vibrations are the harmonic ones above 1300 cm⁻¹, of the atoms around the reacting bonds alone. A slab's gap and edges are those of the whole thin slab at its k-points, surface states and underside included, so they aren't the material's own. Those points omit Γ, so they can overstate even the slab's gap, and serve only to compare states. Where a molecule has no bound empty level, its LUMO is a state of its box. The dipole is the whole cell's, and is positive where its positive end is on top. Bader's charges are left out where their basins were doubtful, and on a slab with covalent bonds between like atoms, where their signs can mislead. Hirshfeld's are on another scale, and are usually several times smaller. ", "in_order": [{"state": "the surface before the step", "is": "a minimum", "lengths_Å": {"Ge49–Ge41": 2.46}, "stiff_vibrations_per_cm": [2065, 2073, 3787], "bonded_neighbours_Å": {"Ge41": "Ge56 2.45, Ge36 2.45, Ge49 2.46, Ge33 2.48", "Ge49": "O80 1.80, Ge42 2.44, Ge41 2.46, Ge52 2.52"}, "hirshfeld_charges_e": {"Ge41": -0.01, "Ge49": 0.17}, "gap_eV": {"r²SCAN+rVV10": 1.39, "HSE06-D3(BJ)": 1.75}, "band_edges_from_the_vacuum_eV": {"r²SCAN+rVV10": {"highest_filled": -4.93, "lowest_empty": -3.55}, "HSE06-D3(BJ)": {"highest_filled": -5.12, "lowest_empty": -3.37}}, "dipole_e_Å": -0.03}, {"state": "the first arriving gas", "is": "a molecule of H₂O", "lengths_Å": {"O82–H83": 0.96}, "stiff_vibrations_per_cm": [1629, 3778, 3882], "bonded_neighbours_Å": {"O82": "H83 0.96, H84 0.96", "H83": "O82 0.96"}, "hirshfeld_charges_e": {"O82": -0.31, "H83": 0.15}, "homo_lumo_gap_eV": {"r²SCAN+rVV10": 7.19, "HSE06-D3(BJ)": 7.95}}, {"state": "the second arriving gas", "is": "a molecule of NH₃", "lengths_Å": {"N85–H86": 1.01}, "stiff_vibrations_per_cm": [1663, 1665, 3449, 3570, 3574], "bonded_neighbours_Å": {"N85": "H87 1.01, H86 1.01, H88 1.01", "H86": "N85 1.01"}, "hirshfeld_charges_e": {"N85": -0.3, "H86": 0.1}, "homo_lumo_gap_eV": {"r²SCAN+rVV10": 6.21, "HSE06-D3(BJ)": 6.75}}, {"state": "the adsorbed complex", "is": "a minimum off the path, the lowest that was found with the gas whole, which may lie at another site", "energy_eV": -1.09, "lengths_Å": {"N85–H83": 4.5, "O82–H83": 0.96, "N85–H86": 1.02, "N85–H81": 1.74, "H84–O80": 1.79}, "bonded_neighbours_Å": {"O80": "H81 1.00, Ge49 1.80", "H81": "O80 1.00", "O82": "H83 0.96, H84 0.98", "H83": "O82 0.96", "H84": "O82 0.98", "N85": "H88 1.01, H87 1.02, H86 1.02", "H86": "N85 1.02"}, "hirshfeld_charges_e": {"O80": -0.3, "H81": 0.08, "O82": -0.29, "H83": 0.14, "H84": 0.1, "N85": -0.21, "H86": 0.1}, "gap_eV": {"r²SCAN+rVV10": 1.38, "HSE06-D3(BJ)": 1.75}, "dipole_e_Å": 0.15}, {"state": "the path's start", "is": "a minimum", "energy_eV": -0.97, "lengths_Å": {"Ge49–O82": 3.67, "N85–H83": 1.81, "Ge41–H86": 3.67, "O82–H83": 1.0, "N85–H86": 1.02, "Ge49–Ge41": 2.47}}, {"state": "the saddle", "is": "a saddle", "energy_eV": 0.68, "lengths_Å": {"Ge49–O82": 1.83, "N85–H83": 1.02, "Ge41–H86": 1.71, "O82–H83": 1.93, "N85–H86": 1.51, "Ge49–Ge41": 3.46}, "angles_deg": {"H83–O82–Ge49": 101, "Ge41–Ge49–O82": 78, "O82–H83–N85": 135, "H86–N85–H83": 99, "N85–H86–Ge41": 161, "Ge49–Ge41–H86": 53}, "imaginary_wavenumber_per_cm": 769, "bonded_neighbours_Å": {"Ge41": "H86 1.71, Ge56 2.45, Ge33 2.46, Ge36 2.46", "Ge49": "O80 1.81, O82 1.83, Ge52 2.45, Ge42 2.57", "O82": "H84 0.97, Ge49 1.83", "H83": "N85 1.02", "N85": "H87 1.01, H88 1.01, H83 1.02", "H86": "Ge41 1.71"}, "hirshfeld_charges_e": {"Ge41": -0.03, "Ge49": 0.29, "O82": -0.29, "H83": 0.1, "N85": -0.17, "H86": -0.01}, "gap_eV": {"r²SCAN+rVV10": 1.3, "HSE06-D3(BJ)": 1.67}, "dipole_e_Å": 0.13}, {"state": "the path's end", "is": "a minimum", "energy_eV": -0.05, "lengths_Å": {"Ge49–O82": 1.8, "N85–H83": 1.02, "Ge41–H86": 1.54, "O82–H83": 3.18, "N85–H86": 3.85, "Ge49–Ge41": 3.66}, "bonded_neighbours_Å": {"Ge41": "H86 1.54, Ge36 2.43, Ge33 2.44, Ge56 2.44", "Ge49": "O82 1.80, O80 1.81, Ge52 2.49, Ge42 2.51", "O82": "H84 0.96, Ge49 1.80", "H83": "N85 1.02", "N85": "H88 1.02, H87 1.02, H83 1.02", "H86": "Ge41 1.54"}, "hirshfeld_charges_e": {"Ge41": 0.03, "Ge49": 0.31, "O82": -0.31, "H83": 0.09, "N85": -0.27, "H86": -0.08}, "gap_eV": {"r²SCAN+rVV10": 1.4, "HSE06-D3(BJ)": 1.77}, "dipole_e_Å": 0.04}, {"state": "the surface after the step", "is": "a minimum", "lengths_Å": {"Ge49–O82": 1.79, "Ge41–H86": 1.54, "Ge49–Ge41": 3.69}, "stiff_vibrations_per_cm": [2029, 2074, 2081, 3773, 3792], "bonded_neighbours_Å": {"Ge41": "H86 1.54, Ge36 2.43, Ge56 2.44, Ge33 2.44", "Ge49": "O82 1.79, O80 1.80, Ge52 2.49, Ge42 2.54", "O82": "H84 0.96, Ge49 1.79", "H86": "Ge41 1.54"}, "hirshfeld_charges_e": {"Ge41": 0.03, "Ge49": 0.31, "O82": -0.31, "H86": -0.08}, "gap_eV": {"r²SCAN+rVV10": 1.4, "HSE06-D3(BJ)": 1.77}, "band_edges_from_the_vacuum_eV": {"r²SCAN+rVV10": {"highest_filled": -5.08, "lowest_empty": -3.67}, "HSE06-D3(BJ)": {"highest_filled": -5.29, "lowest_empty": -3.52}}, "dipole_e_Å": -0.13}, {"state": "the leaving gas", "is": "a molecule of NH₃", "lengths_Å": {"N85–H83": 1.01}, "stiff_vibrations_per_cm": [1661, 1662, 3443, 3564, 3565], "bonded_neighbours_Å": {"H83": "N85 1.01", "N85": "H88 1.01, H87 1.01, H83 1.01"}, "hirshfeld_charges_e": {"H83": 0.1, "N85": -0.3}, "homo_lumo_gap_eV": {"r²SCAN+rVV10": 6.21, "HSE06-D3(BJ)": 6.76}}]}, "structures": {"about": "Positions in Å of the reacting groups and the atoms that hold them, with the vacuum along +z. The minima and saddles are r²SCAN+rVV10's. The slab is periodic in its plane, so two bonded atoms may be printed a cell apart.", "the path's start": "Ge33 2.83 5.65 12.73; Ge36 5.65 2.84 12.48; Ge41 4.31 4.16 14.06; Ge42 7.16 7.01 14.00; Ge49 6.22 5.15 15.27; Ge52 7.97 3.34 15.29; Ge56 3.34 2.28 15.29; O80 5.89 5.77 16.92; O82 4.88 3.71 18.37; H83 4.04 4.24 18.31; H84 5.03 3.56 19.31; N85 2.93 5.53 17.69; H86 2.31 5.23 16.94; H87 2.39 6.16 18.28; H88 3.68 6.07 17.27", "the saddle": "Ge33 2.79 5.61 12.67; Ge36 5.68 2.93 12.54; Ge41 4.31 4.28 14.07; Ge42 7.18 6.90 14.22; Ge49 7.08 5.04 15.99; Ge52 8.33 3.05 15.29; Ge56 3.34 2.34 15.22; O80 8.17 5.85 17.18; O82 5.85 4.55 17.25; H83 4.57 5.99 17.13; H84 5.30 3.82 16.93; N85 4.08 6.46 16.36; H86 4.44 5.52 15.24; H87 3.08 6.48 16.53; H88 4.41 7.41 16.26", "the path's end": "Ge33 2.74 5.67 12.63; Ge36 5.69 2.84 12.45; Ge41 4.18 4.13 13.85; Ge42 7.19 7.01 14.20; Ge49 6.93 5.26 15.99; Ge52 8.16 3.20 15.35; Ge56 3.35 2.32 15.26; O80 8.04 5.95 17.24; O82 5.53 5.07 17.12; H83 6.56 8.07 17.32; H84 4.80 4.57 16.72; N85 5.68 8.22 16.83; H86 5.06 5.11 14.65; H87 5.05 7.49 17.14; H88 5.30 9.10 17.17"}, "notes_on_the_results": {"doubts": ["One of the potential's lowest adsorbed complexes reacted as DFT relaxed it, by this step or another, so there may be a way with no barrier."]}, "run_times": ["relaxations with the learned potential PET-MAD and D3(BJ) (81 atoms): 99 s on 8 vCPUs (AMD EPYC).", "search for the step's paths with the learned potential PET-MAD and D3(BJ) (88 atoms): 3,366 s on 16 vCPUs (AMD EPYC).", "starts for a second search with the learned potential PET-MAD and D3(BJ) (88 atoms): 337 s on 8 vCPUs (AMD EPYC).", "searches for saddles and their ends with a learned potential, and not DFT (88 atoms): 197 s on one shared H100.", "single points on a second search's paths with the learned potential PET-MAD and D3(BJ) (88 atoms): 105 s on 4 vCPUs (Intel Xeon).", "search for the lowest product with the learned potential PET-MAD and D3(BJ), 2 runs (84 to 88 atoms): 194 to 263 s each on 16 vCPUs (Intel Xeon).", "first guesses at the step's saddles with the learned potential PET-MAD and D3(BJ) (84 atoms): 355 s on 16 vCPUs (AMD EPYC).", "relaxations with a learned potential, and not DFT (84 atoms): 42 s on one shared H100.", "checks of the proposed structures with the learned potential PET-MAD and D3(BJ) (84 atoms): 15 s on 8 vCPUs (Intel Xeon).", "search for adsorbed complexes with the learned potential PET-MAD and D3(BJ), 2 runs (88 atoms): 663 to 689 s each on 16 vCPUs (AMD EPYC).", "single points of a molecule or a capped cluster in HSE06-D3(BJ), ωB97M-V, r²SCAN+rVV10, in a triple-zeta basis, in PySCF (26 atoms): 410 s on 16 vCPUs (AMD EPYC).", "single points of a molecule or a capped cluster in HSE06-D3(BJ), ωB97M-V, r²SCAN+rVV10, in a triple-zeta basis, in PySCF, 3 runs (3 to 4 atoms): 8 to 16 s each on 8 vCPUs (AMD EPYC).", "single points of a molecule or a capped cluster in HSE06-D3(BJ), ωB97M-V, r²SCAN+rVV10, in a triple-zeta basis, in PySCF, 4 runs (29 to 33 atoms): 364 to 397 s each on 32 vCPUs (AMD EPYC, Intel Xeon)."]}